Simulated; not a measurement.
{"formula": "HgBr2", "space_group": "Cmc2_1", "property": "band gap", "method": {"name": "HSE06, without phonons or spin–orbit coupling, but for the values that name the coupling", "program": "dft", "known_error": ""}, "notes": ["The change that spin–orbit coupling makes to the gap is from HSE06 made self-consistent with it.", "Coordinates of k are in the reciprocal axes of the conventional cell."], "structure": {"cell": {"a": 4.403, "b": 6.862, "c": 12.515}, "sites": [["Hg", "4a", 0, 0.1616, 0], ["Br", "4a", 0, 0.1119, 0.3683], ["Br", "4a", 0, 0.4355, 0.1316]], "relaxed_in": "r²SCAN+rVV10", "starting_structure": "a measured one from the Crystallography Open Database"}, "values": {"band_gap_eV": 3.31, "gap_type": "indirect, but nearly direct", "valence_top_at": "zone-boundary point k = (0, 0, 0.5)", "conduction_bottom_at": "Γ", "least_direct_gap_eV": 3.33, "least_direct_gap_at": "Γ", "band_gap_with_spin_orbit_eV": 3.25, "least_direct_gap_with_spin_orbit_eV": 3.26}, "measured": ["The measured optical gap is 3.6 eV, from a Tauc plot, at an unstated temperature, by diffuse reflectance, taken here to be of the form with space group Cmc2_1 (Zhang et al., Chemical Science, 2024).", "A measured optical gap includes the effect of vibrations, which usually narrow it, by as much as 1 eV in the widest gaps. The exciton's binding lowers it too, and only some calculations include that. It can lie above a calculated one where the gap is indirect or forbidden, or where it is read from a Tauc plot, which depends on the kind of transition that is assumed.", "Measured: band gap 3.6 eV.", "Measured: band gap 3.3 eV.", "Measured: band gap 3.6 eV (diffuse reflectance).", "Measured: band gap 3.5 eV (end member of Hg(BrxI1-x)2)."], "ground_state": {"method": "r²SCAN+rVV10", "program": "dft", "energy_above_hull_meV_per_atom": 0, "band_gap_eV": 2.57, "band_gap_with_spin_orbit_eV": 2.52, "magnetic_order": "none"}, "notes_on_the_results": {"notes": ["At their nearest, the two edges' k-points lie 0.25 Å⁻¹ apart."]}, "run_times": {"this_property": ["HSE06 single point with band energies, 2 runs (6 atoms): 8 s (32 k-points, bands at 1 k-point) and 15 s (50 k-points, bands at 7 k-points) on 16 vCPUs (AMD EPYC).", "HSE06+SOC single point with band energies (6 atoms, 32 k-points, bands at 1 k-point): 53 s on 16 vCPUs (AMD EPYC).", "Together these used 20 vCPU-minutes."]}}